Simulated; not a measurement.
{"formula": "BaS", "space_group": "Fm-3m", "property": "the bulk modulus, at the volume where the RPA's energy is least", "method": {"name": "the RPA on the bulk modulus, starting from the crystal as relaxed in r²SCAN+rVV10", "program": "VASP 6.6.1; our DFT code", "by_quantity": ["bulk modulus: RPA"], "in_general": "Exact exchange plus correlation in the random-phase approximation (RPA), on r²SCAN's orbitals, at five volumes, without vibrations. The ground state's own method gives the curve's shape. Against measurements listed by Goldzak et al. (2022) and Levämäki et al. (2014), it missed on average by 2% for seven simple insulators, 4% for ten nonmagnetic transition metals and 7% for five soft metals. r²SCAN missed by 3, 8 and 6%. VASP gives the exchange and correlation energies, or our DFT code for a soft metal, and in a check the other repeats them. Our own scripts choose the cells, combine and extrapolate the runs, and fit the curve.", "caveats": ["The error is judged from the energies' scatter and their changes with the settings, and from the error of the volume, on which a modulus depends steeply. It leaves out the RPA's own error."]}, "notes": ["VASP calculated the energy by the RPA, with exact exchange, on r²SCAN's orbitals, at 26.73, 29.54, 32.65, 36.08 and 39.87 Å³ per atom.", "The error is judged from the energies' scatter and their changes with the settings, and from the error of the volume, on which a modulus depends steeply. It leaves out the RPA's own error. The calculations went as far as 125 k-points."], "structure": {"cell": {"a": 6.392}, "sites": [["Ba", "4a", 0, 0, 0], ["S", "4b", 0.5, 0.5, 0.5]], "relaxed_in": "r²SCAN+rVV10", "starting_structure": "a measured one from the Crystallography Open Database"}, "values": {"bulk_modulus_by_the_RPA_in_GPa": 48}, "notes_on_the_results": {"notes": ["Bulk modulus by the RPA: 48 ± 2 GPa, at zero pressure and without vibrations. That is at 32.40 Å³ per atom, where its energy is least.", "From the same cells r²SCAN+rVV10 gives 47 GPa, at its own 32.65 Å³ per atom. The two methods' own moduli differ by no more than the error, so this doesn't settle which is the larger.", "At those volumes the RPA's energy lies 208, 42, 0, 51 and 175 meV per atom above the lowest of them, and r²SCAN+rVV10's figures are 223, 51, 0, 44 and 162.", "r²SCAN+rVV10's curve is scaled and tilted to fit the RPA's energies, which scatter about it by 1.1 meV per atom. The symmetry is kept, so nothing here tests whether the crystal is stable."], "on_the_method": {"uncertainty_of_the_calculation": {"bulk modulus": "1.8 GPa"}}}, "run_times": {"this_calculation": ["Our DFT code, r²SCAN+rVV10 relaxation in a fixed cell, 5 runs (2 atoms, 8×8×8 k-mesh, 1 step): 3 to 14 s each on 4 vCPUs, summing to 35 s."]}}